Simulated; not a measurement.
{"title": "Cr dissolved in Ni₂Si", "series": ["Cr in silicides, between the sites", "Cr in silicides, on a metal's site", "Cr in silicides, on a non-metal's site", "Guests in Ni₂Si, between the sites", "Guests in Ni₂Si, on the Ni site", "Guests in Ni₂Si, on the Si site"], "method": "Plane-wave PAW DFT in our DFT code, in a neutral periodic cell of the ideal crystal, of fixed size, at 0 K, with no zero-point energy or spin–orbit coupling. The learned potential PET-OMat-S 1.0 proposed starting structures, and gives none of the values. r²SCAN relaxed them with quicker settings: a 2×2×2 k-mesh, a smearing of 0.2 eV, coarser grids, larger cores for a host's late metals, and plane waves that fade out around 390 eV. r²SCAN's energies are single points at those structures, on a 7×7×6 mesh (interpolated from a coarser one) with that cutoff at 510 eV and a search for lower electronic and magnetic states, and are extrapolated from a smearing of 0.1 eV to none. PBEsol, RPBE and optB86b-vdW gave single points on the coarse mesh, with spin only where r²SCAN has moments and with those structures stretched to each one's own lattice, and take r²SCAN's correction for the mesh.", "definitions": "A solution energy is that of putting one guest atom in the crystal, and is positive where that costs energy. The guest comes from body-centred cubic Cr, begun antiferromagnetic, whose atoms' moments, in μB, are 2.5 in r²SCAN, 0.0 in PBEsol, 1.4 in RPBE and 0.8 in optB86b-vdW. A removed host atom goes to a reservoir at either of two limits. Each is where the host meets that pure element (face-centred cubic Ni; diamond-cubic Si) or, if that comes first, where the other element's vacancies cost nothing. Each method has its own limits, which are named as in r²SCAN. These are outer bounds, which ignore antisites, the host's other compounds and any that the guest would form. A relaxation volume is by how much the defect would swell the crystal at a fixed shape (which the bulk modulus also assumes), from the cell's pressure. The strain energy is roughly what that swelling would take off the solution energy, and hasn't been taken off. A route's highest saddle includes the making of any vacancy, and so is its activation energy in equilibrium, along its easiest direction. Routes and sites that aren't listed aren't compared, and may be lower.", "known_errors": "These solution energies haven't been checked against measurements. Interstitials' barriers in compounds haven't been checked against measurements. In compounds, activation energies were on average 51% off the measured ones, and 9 of 10 were too high. That misses our mark for the values. In tests, a final mesh 1.6 times as dense moved 9 solution energies by 0.03 eV on average (0.9% of their size, and 0.06 eV at most). Cells of twice the size moved 15 solution energies by 0.05 eV on average (1.4% of their size, and 0.19 eV at most). VASP in our DFT code's place moved 9 solution energies by 0.01 eV on average (0.3% of their size, and 0.03 eV at most).", "host": {"name": "Ni₂Si", "structure": "Co₂Si type", "space_group": "Pnma (62)", "r²SCAN lattice constants, Å": [4.93, 3.698, 7.01], "r²SCAN bulk modulus, GPa": 219, "supercell": "96 sites, at least 10.19 Å from their images", "formation energy, eV per atom": {"r²SCAN": -0.53, "PBEsol": -0.62, "RPBE": -0.51, "optB86b-vdW": -0.54}, "r²SCAN mean Bader charges, e": {"Ni": -0.28, "Si": 0.56}, "r²SCAN chemical potentials, in eV from the pure elements'": {"Ni-rich": {"Ni": 0.0, "Si": -1.58}, "Si-rich": {"Ni": -0.79, "Si": 0.0}}}, "sites": {"on the Ni site": {"solution energy, eV": {"against pure Ni": {"r²SCAN": 0.89, "PBEsol": 1.13, "RPBE": 0.89, "optB86b-vdW": 1.03}, "Ni-rich": {"r²SCAN": 0.89, "PBEsol": 1.13, "RPBE": 0.89, "optB86b-vdW": 1.03}, "Si-rich": {"r²SCAN": 0.1, "PBEsol": 0.19, "RPBE": 0.12, "optB86b-vdW": 0.22}}, "agreement": "r²SCAN, PBEsol, RPBE and optB86b-vdW put its value against pure Ni from 0.89 to 1.13 eV, a spread of 27% of r²SCAN's value.", "in r²SCAN": {"guest's nearest atoms' distances, Å": {"Si": [2.45, 2.45, 2.53, 2.58, 2.58], "Ni": [2.54, 2.54, 2.56, 2.56, 2.58, 2.66, 2.66, 2.69]}, "guest's Bader charge, e": 0.79, "guest's Bader volume, Å³": 9.7, "guest's moment, μB": 2.74, "relaxation volume, Å³": 4.4, "guest's moment in the other methods, μB": {"PBEsol": 1.72, "RPBE": 2.32, "optB86b-vdW": 1.94}, "those distances in the perfect crystal, Å": {"Si": [2.32, 2.32, 2.39, 2.55, 2.55], "Ni": [2.54, 2.54, 2.54, 2.54, 2.56, 2.61, 2.69, 2.69]}, "guest's distance from the site, Å": 0.04, "largest move of a host atom, Å": 0.14, "strain energy of the fixed cell, eV": 0.01, "atoms around the guest (x y z from it, Å)": "Si -1.39 -1.90 -0.68; Si -1.39 1.90 -0.68; Si 0.90 0.00 -2.37; Ni 2.47 0.00 0.57; Ni 0.66 0.00 2.45; Ni 1.44 -1.83 -1.05; Ni 1.44 1.83 -1.05; Ni -2.51 0.00 0.58; Si 1.25 -1.88 1.25; Si 1.25 1.88 1.25; Ni -1.06 -1.85 1.59; Ni -1.06 1.85 1.59; Ni -1.92 0.00 -1.88; Si -1.63 0.00 2.81; Ni -0.45 -1.82 -2.86; Ni -0.45 1.82 -2.86", "each Wyckoff site's energy over the lowest, with the quicker settings, eV": [["4c", 0.0], ["4c", 0.34]]}}, "on the Si site": {"solution energy, eV": {"against pure Si": {"r²SCAN": 2.02, "PBEsol": 2.45, "RPBE": 1.96, "optB86b-vdW": 2.13}, "Ni-rich": {"r²SCAN": 0.44, "PBEsol": 0.58, "RPBE": 0.42, "optB86b-vdW": 0.52}, "Si-rich": {"r²SCAN": 2.02, "PBEsol": 2.45, "RPBE": 1.96, "optB86b-vdW": 2.13}}, "agreement": "r²SCAN, PBEsol, RPBE and optB86b-vdW put its value against pure Si from 1.96 to 2.45 eV, a spread of 24% of r²SCAN's value.", "in r²SCAN": {"guest's nearest atoms' distances, Å": {"Ni": [2.39, 2.39, 2.4, 2.4, 2.42, 2.44, 2.47, 2.55, 2.66, 2.66], "Si": [2.9, 3.0, 3.0]}, "guest's Bader charge, e": 0.82, "guest's Bader volume, Å³": 9.7, "guest's moment, μB": 2.92, "relaxation volume, Å³": 2.9, "those distances in the perfect crystal, Å": {"Ni": [2.29, 2.29, 2.29, 2.3, 2.32, 2.32, 2.39, 2.55, 2.55, 2.68]}, "guest's distance from the site, Å": 0.15, "largest move of a host atom, Å": 0.15, "strain energy of the fixed cell, eV": 0.01, "atoms around the guest (x y z from it, Å)": "Ni 0.75 1.92 1.21; Ni 0.75 -1.92 1.21; Ni -1.14 1.97 -0.76; Ni -1.14 -1.97 -0.76; Ni 0.02 0.00 -2.42; Ni -0.69 0.00 2.34; Ni 2.45 0.00 0.32; Ni -2.53 0.00 0.34; Ni 1.34 1.89 -1.30; Ni 1.34 -1.89 -1.30; Si -2.19 0.00 -1.90; Si -1.84 1.83 1.50; Si -1.84 -1.83 1.50; Si 2.49 0.00 -1.95; Ni 1.78 0.00 2.78"}}, "added, as an interstitial": {"solution energy, eV": {"r²SCAN": 3.75, "PBEsol": 3.98, "RPBE": 3.41, "optB86b-vdW": 3.7}, "agreement": "r²SCAN, PBEsol, RPBE and optB86b-vdW put it from 3.41 to 3.98 eV, a spread of 15% of r²SCAN's value.", "in r²SCAN": {"form": "The guest is on a site of Ni, 0.15 Å from its centre. Empty or shared site: Ni (3.3 Å from the guest). An atom of Ni (2.7 Å from the guest) lies off the sites, 2.06 Å from an atom of Si. An atom of Ni (3.9 Å from the guest) lies off the sites, 2.05 Å from an atom of Si.", "guest's nearest atoms' distances, Å": {"Si": [2.46, 2.5, 2.6, 2.61, 2.61], "Ni": [2.59, 2.61, 2.62, 2.63, 2.65, 2.67, 2.7, 2.72, 2.78, 3.15]}, "guest's Bader charge, e": 0.85, "guest's Bader volume, Å³": 9.9, "guest's moment, μB": 2.9, "relaxation volume, Å³": 22.2, "atoms around the guest (x y z from it, Å)": "Si -1.50 1.90 -0.46; Si -1.48 -1.91 -0.63; Ni 2.49 -0.02 0.70; Si 1.26 1.83 1.35; Si 1.24 -1.89 1.30; Ni 1.57 -1.85 -0.98; Si 1.33 0.18 -2.24; Ni 0.67 -0.05 2.53; Ni 1.58 1.91 -0.90; Ni -0.46 -0.80 -2.48; Ni -2.53 -0.04 0.86; Ni -1.03 -1.85 1.68; Ni -1.03 1.79 1.77; Ni -2.28 0.13 -1.59; Ni -0.44 1.75 -2.58; Si -1.55 -0.04 3.03", "strain energy of the fixed cell, eV": 0.33}}}, "compared": {"Ni-rich": {"lowest of these sites": {"r²SCAN": "Si site", "PBEsol": "Si site", "RPBE": "Si site", "optB86b-vdW": "Si site"}, "each route's highest saddle over the guest on its lowest site, eV": {"as an interstitial": {"r²SCAN": 4.69, "PBEsol": 4.54, "RPBE": 4.1, "optB86b-vdW": 4.25}, "by Ni vacancies": {"r²SCAN": 3.07, "PBEsol": 3.14, "RPBE": 2.87, "optB86b-vdW": 3.0}}, "lowest of these routes": {"r²SCAN": "by Ni vacancies", "PBEsol": "by Ni vacancies", "RPBE": "by Ni vacancies", "optB86b-vdW": "by Ni vacancies"}}, "Si-rich": {"lowest of these sites": {"r²SCAN": "Ni site", "PBEsol": "Ni site", "RPBE": "Ni site", "optB86b-vdW": "Ni site"}, "each route's highest saddle over the guest on its lowest site, eV": {"as an interstitial": {"r²SCAN": 5.03, "PBEsol": 4.93, "RPBE": 4.4, "optB86b-vdW": 4.55}, "by Ni vacancies": {"r²SCAN": 1.83, "PBEsol": 1.65, "RPBE": 1.63, "optB86b-vdW": 1.69}}, "lowest of these routes": {"r²SCAN": "by Ni vacancies", "PBEsol": "by Ni vacancies", "RPBE": "by Ni vacancies", "optB86b-vdW": "by Ni vacancies"}}}, "run_times": ["r²SCAN relaxation of the perfect supercell, in our DFT code (96 atoms): 31 s on 16 vCPUs (AMD EPYC).", "r²SCAN single points at the full cutoff, on the fine mesh with a search for lower electronic states, and on the coarse mesh, in our DFT code, 9 runs (96 to 97 atoms): 26 to 51 s each on one H100.", "single points in PBEsol, RPBE, optB86b-vdW, in our DFT code, 4 runs (96 to 97 atoms): 16 to 111 s each on one H100.", "relaxations of a reference crystal or molecule in each functional, in our DFT code, 8 runs (1 to 12 atoms): 6 to 52 s each on 8 vCPUs (AMD EPYC).", "a search for single sites' forms with the learned potential PET-OMat-S 1.0, which only proposes structures, 2 runs (96 atoms): 41 to 62 s each on 4 vCPUs (AMD EPYC).", "r²SCAN relaxations of one site, in our DFT code, 2 runs (96 atoms): 176 to 224 s each on 8 vCPUs (AMD EPYC 9755, Intel Xeon 6975P-C).", "a search for forms and paths with the learned potential PET-OMat-S 1.0, which only proposes structures (97 atoms): 1,291 s on 8 vCPUs (AMD EPYC).", "a stretch of the search for the lowest path, which is many r²SCAN relaxations and elastic bands, in our DFT code (97 atoms): 1,158 s on one H100."]}